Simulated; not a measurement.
{"formula": "Ca2MgPd5Ga2", "space_group": "P4/mbm", "property": "orbital make-up of the electronic states", "method": {"name": "r²SCAN, with Löwdin's projections of the states", "program": "our DFT code", "known_error": "In our tests on 61 crystals, our DFT code and VASP agreed within 0.05 eV on a centre and 1 point on a share nine times in ten, but another choice of orbitals often changes a share by 10 to 60% of itself, and typically moves a centre by 0.1 eV, or by 0.3 for an early metal's d and 0.7 for a metal's p."}, "notes": ["Our DFT code projects the states on free atoms' orbitals, made orthogonal by Löwdin's method, and our own script averages over energy, so counts and shares are approximate.", "A shell's centre is the mean energy of the middle 80% of its filled states, over all its element's atoms, and its marks are the means around their 10% and 90% points. Its count includes its share of the bonds, so a formally empty shell has one too.", "Energies are from the Fermi level, and states are counted down to −12 eV, or −17 for Ga 4s and Ga 4p. A shell may have gaps between its marks, so its centre is a mean and needn't be a level. Weight in a distant band can pull a mark far out, and the centre too.", "Densities of states are of both spins, and are converged to about 5%, except beside narrow peaks and in dips. Those at the Fermi level are averaged over about 0.1 eV, so beside a steep edge they take in its tail.", "The rest of the states lies in shells that aren't named, such as most elements' outer s, or in no orbital, as between the atoms. Most metals' empty p shells aren't projected on, so their neighbours' counts and shares take in part of that weight.", "The empty d shell of Ca is projected on for the shares, and not for the counts.", "The d shell of Ca is wide enough to take in part of the neighbours' states, so its weight at the Fermi level can be too high."], "values": {"filled_shells": {"Pd 4d": {"electrons_per_atom": 9.5, "centre_eV": -3.25, "lower_mark_eV": -4.6, "upper_mark_eV": -2.1}, "Ga 4s": {"electrons_per_atom": 1.3, "centre_eV": -6.97, "lower_mark_eV": -8.8, "upper_mark_eV": -1.4}, "Ga 4p": {"electrons_per_atom": 2.4, "centre_eV": -3.27, "lower_mark_eV": -5.5, "upper_mark_eV": -0.5}}, "states_at_the_fermi_level_per_eV_per_atom": 0.37, "mean_states_per_eV_per_atom_in_ranges_from_the_fermi_level": {"−1.5 to 0 eV": 0.33, "−0.3 to 0 eV": 0.31, "0 to 0.3 eV": 0.42, "0 to 1.5 eV": 0.43}, "shares_at_the_fermi_level_percent": {"Pd 4d": 27, "Ga 4p": 24, "Ca 3d": 14, "Ga 4s": 6, "the rest": 29}, "states_at_the_fermi_level_per_eV_per_atom_of_its_element": {"Ca 3d": 0.26, "Pd 4d": 0.2, "Ga 4s": 0.11, "Ga 4p": 0.44}}, "structure": {"cell": {"a": 9.884, "c": 3.673}, "sites": [["Ca", "4g", 0.1744, 0.6744, 0], ["Mg", "2a", 0, 0, 0], ["Pd", "2c", 0, 0.5, 0.5], ["Pd", "8j", 0.067, 0.2082, 0.5], ["Ga", "4g", 0.3759, 0.8759, 0]], "relaxed_in": "r²SCAN", "starting_structure": "a calculated one from the Alexandria database"}, "ground_state": {"method": "r²SCAN", "program": "our DFT code", "energy_above_hull_meV_per_atom": 77, "magnetic_order": "none"}, "notes_on_the_results": {"notes": ["Within 1.5 eV of the Fermi level the density of states, per eV and atom and averaged over about 0.1 eV, is highest (0.54) at +0.90 eV. Within 1.5 eV of the Fermi level it is lowest (0.27) at −0.30 eV."]}, "run_times": {"this_property": ["Our DFT code, r²SCAN single point with density of states, 2 runs (20 atoms, 160 k-points, 882-point k-mesh for the density of states): 69 to 87 s each on 16 vCPUs (Intel Xeon).", "Of these, the runs added for the analysis of the shells (methods run: r²SCAN) used 23 vCPU-minutes.", "Of these, the runs added for the analysis of the Fermi level (methods run: r²SCAN) used 18 vCPU-minutes.", "A calculation may also rest on runs that weren't added for it."]}}